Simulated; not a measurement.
{"formula": "Al2Te2BrCl", "space_group": "Cm", "property": "spin–orbit splittings at the band edges", "method": {"name": "r²SCAN with spin–orbit coupling", "program": "dft", "known_error": "In our tests on 11 semiconductors with no atom heavier than tellurium, r²SCAN's split-off energies were typically 5% under the measured ones (in Carrier and Wei, arXiv:cond-mat/0403409), while its gaps are usually too narrow, and its spin splittings have had only one test against measurement (Sakano et al., arXiv:1205.3005)."}, "notes": ["The bands, and so the gap, were made self-consistent with spin–orbit coupling, with no atom moved.", "Coordinates of k are in the reciprocal axes of the conventional cell.", "The remaining notes are on the crystal's structure and ground state.", "The gap in r²SCAN+rVV10 is typically 20 to 30% too narrow, by our tests.", "With spin–orbit coupling a gap in r²SCAN+rVV10 is usually too narrow, so it needn't be nearer the real one than the gap without."], "caution": "The crystal's structure or ground state is in some doubt; see the notes after the results.", "structure": {"cell": {"a": 15.067, "b": 4.053, "c": 6.277, "beta": 92.32}, "sites": [["Al", "2a", 0, 0, 0], ["Al", "2a", 0.3315, 0, 0.0796], ["Te", "2a", 0.4938, 0, 0.2709], ["Te", "2a", 0.838, 0, 0.8087], ["Br", "2a", 0.1094, 0, 0.7624], ["Cl", "2a", 0.2299, 0, 0.3016]], "relaxed_in": "r²SCAN+rVV10", "starting_structure": "a calculated one from the Open Quantum Materials Database"}, "values": {"r²SCAN_gap_without_the_coupling_eV": 2.59, "r²SCAN_gap_with_the_coupling_eV": 2.39, "valence_top_at": "Γ", "conduction_bottom_at": "zone-boundary point k = (0, 0, 0.5)", "valence_spin_splitting_meV": 0, "valence_spin_splitting_coefficient_α_eV_Å": 0.09, "conduction_spin_splitting_meV": 0, "conduction_spin_splitting_coefficient_α_eV_Å": "under 0.05"}, "ground_state": {"method": "r²SCAN+rVV10", "program": "dft", "energy_above_hull_meV_per_atom": 20, "magnetic_order": "none"}, "notes_on_the_results": {"notes": ["Without the coupling, neither edge is a threefold level that lies clear of the other bands, so no split-off energy is given.", "Spins at the valence edge: the band's two branches lie within 1 meV of each other. Near Γ they part by 2αk, with a linear coefficient α of 0.09 eV Å along [0 1 0] and next to nothing across it. The spins keep mostly to one axis, along [1 0 −1]. Their component along it makes up 100% of their squared length, with each direction of k weighted by its splitting squared. But the spin–orbit field that splits the branches keeps less to one axis than the spins do, since they follow it more fully along some axes than along others. The field's share, which is the largest α² over the sum of α² along α's three principal axes, is 97%, and counts as the overall share. Rashba's pattern makes up 57% of the spins' squared length, with the same weights.", "Spins at the conduction edge: the band's two branches lie within 1 meV of each other. Near the zone-boundary point k = (0, 0, 0.5) they have no splitting that is linear in k, or one with a coefficient under 0.05 eV Å. The fit gives about 0.005, which is too small to be resolved here.", "The remaining notes are on the crystal's structure and ground state.", "The crystal's relaxation moved far from the starting structure."]}, "run_times": {"this_property": ["r²SCAN single point, 2 runs (6 atoms): 6 s (48 k-points) and 15 s (200 k-points) on 4 vCPUs (Intel Xeon).", "r²SCAN single point with band energies, 2 runs (6 atoms, 48 k-points): 12 s (bands at 21 k-points) and 21 s (bands at 103 k-points) on 4 vCPUs (Intel Xeon).", "r²SCAN+SOC single point with band energies (6 atoms, 48 k-points, with a search for the band edges over many further k-points): 8 s on 16 vCPUs (AMD EPYC).", "Together these used 5.7 vCPU-minutes."]}}